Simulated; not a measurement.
{"formula": "AgNb2O6", "space_group": "P2_1/c", "property": "relaxed structure and formation energy", "method": {"name": "r²SCAN", "program": "dft", "known_error": "On oxides and halides in our tests, it missed measured formation enthalpies by 0.07 eV per atom and volumes by 1% on average. Its competing phases and elements may have used any of our builds. Put on one zero, their energies agreed within 0.13 meV per atom in nine of ten, but about one magnetic run in fifty ended in another state."}, "notes": ["A learned potential took the relaxation's first steps, and DFT finished it. No distortion of lower symmetry was looked for, except any that an order of spins or orbitals brings, so the crystal may be unstable against one.", "The hull is built from a list of measured and predicted phases of these elements, in the same method. Most of those were relaxed by a learned potential and then loosely by DFT, which in a few left the potential's cell as it was.", "In our tests the cohesive energies of 22 transition metals missed by 0.4 eV per atom on average, and a compound carries its elements' errors in proportion.", "A label such as O1 counts that element's sites, in the structure's order.", "The formation energy is relative to fcc Ag, bcc Nb and O₂ molecules.", "Our list of phases has no other structure of this formula, so none was compared.", "Its gap is called direct or indirect in the zone of the magnetic cell, which is twice as large as the crystal's primitive cell and folds its bands.", "r²SCAN can choose the wrong magnetic order, or give one to a crystal that really has none."], "caution": "Some of these results are doubtful; see the notes after them.", "structure": {"cell": {"a": 4.846, "b": 4.868, "c": 10.472, "beta": 115.19}, "sites": [["Ag", "2a", 0, 0, 0], ["Nb", "4e", 0.3241, -0.0115, 0.33], ["O", "4e", 0.0284, 0.1838, 0.8182], ["O", "4e", 0.3168, 0.679, 0.9968], ["O", "4e", 0.4128, 0.2548, 0.7004]], "relaxed_in": "r²SCAN", "before_relaxation": {"source": "a calculated one from the Open Quantum Materials Database", "space_group": "P2_1/c", "cell": {"a": 4.844, "b": 4.884, "c": 10.575, "beta": 115.6}, "sites": [["Ag", "2a", 0, 0, 0], ["Nb", "4e", 0.3254, 0.0004, 0.3306], ["O", "4e", 0.0319, 0.1784, 0.8192], ["O", "4e", 0.3138, 0.6805, 0.9964], ["O", "4e", 0.409, 0.2481, 0.7]]}}, "values": {"formation_energy_eV_per_atom": -2.236, "energy_above_hull_meV_per_atom": 53, "cohesive_energy_eV_per_atom": 5.88, "band_gap_eV": 0.64, "gap_is_direct": false, "least_direct_gap_eV": 0.69, "density_g_per_cm3": 5.79, "volume_Å3_per_atom": 12.42, "magnetic_order": "antiferromagnetic", "kind_of_order_is_decided_in_this_method": true, "net_moment_μB_per_formula_unit": 0.0, "dimensions_of_bonding": 3, "is_polar": false, "nearest_neighbours_Å": {"Nb–O": 1.86, "Ag–O": 2.16}, "neighbours": {"Ag": "6 O (2 at 2.16, 2 at 2.20 and 2 at 2.50 Å) [AgO₆ octahedron, uneven bonds, angles 78 to 102°]", "Nb": "6 O at 1.86 to 2.12 Å [NbO₆ octahedron, uneven bonds, angles 75 to 101°]", "O1": "2 Nb at 1.94 and 2.11 Å and 1 Ag at 2.16 Å", "O2": "2 Nb at 1.94 and 2.12 Å and 1 Ag at 2.20 Å", "O3": "2 Nb at 1.86 and 2.02 Å (150° apart) and 1 Ag at 2.50 Å"}, "shortest_distances_of_other_pairs_Å": {"Ag–Nb": 3.13, "Nb–Nb": 3.23}, "lowest_mixture_of_other_formulas": [{"formula": "AgNbO3", "space_group": "C2/m", "share_of_atoms": 0.556, "formation_energy_eV_per_atom": -2.095, "structure_is_by_analogy": true}, {"formula": "Nb2O5", "space_group": "C2/c", "share_of_atoms": 0.389, "formation_energy_eV_per_atom": -2.889, "structure_is_from": "the Materials Project"}, {"formula": "O2", "space_group": "C2/m", "share_of_atoms": 0.056, "formation_energy_eV_per_atom": -0.028, "structure_is_from": "the Materials Project"}], "energy_above_that_mixture_meV_per_atom": 53}, "notes_on_the_results": {"notes": ["Through its 6 O, Ag shares edges with 2 Nb, and corners with 8 Nb. Through its 6 O, Nb shares edges with 1 Ag and 1 Nb, and corners with 4 Ag and 4 Nb (Nb–O–Nb 136 to 150°).", "The AgNbO₃ in the mixture lies 15 meV per atom below a measured form, which is in space group Pbcm (COD 1100916).", "Without a U, the gap in r²SCAN of a compound with moments on an open d shell can be several times too narrow."]}, "run_times": {"relaxation_and_ground_state": ["The learned potential PET-MAD, first guess at the structure, which DFT may not use (18 atoms): 12 s on 4 vCPUs (Intel Xeon).", "r²SCAN single point, 2 runs (18 atoms): 13 s (120 k-points, light settings) and 17 s (48 k-points, spin-polarised) on 4 vCPUs (AMD EPYC).", "r²SCAN single point, 17 runs (spin-polarised): from 9 s (36 atoms, 60 k-points, light settings) to 38 s (36 atoms, 200 k-points) on 16 vCPUs (AMD EPYC), summing to 5.7 min.", "r²SCAN relaxation, 2 runs (spin-polarised): 29 s (18 atoms, 160 k-points, 8 steps) and 29 s (36 atoms, 48 k-points, 7 steps) on 16 vCPUs (AMD EPYC).", "r²SCAN single point with band energies, 3 runs (36 atoms, 200 k-points, spin-polarised): from 47 s (bands at 15 k-points) to 92 s (bands at 98 k-points) on 16 vCPUs (AMD EPYC), summing to 3.3 min.", "Together these used 2.7 vCPU-hours."]}}